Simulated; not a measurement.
{"formula": "Sr2MnPdO6", "space_group": "R-3", "property": "effective masses", "method": {"name": "r²SCAN+U without spin–orbit coupling or phonons, as the bare bands' conductivity masses, averaged over each edge's carriers at 300 K", "program": "The DFT code and BoltzTraP2 26.3.1", "known_error": "We have no test on magnets, whose masses depend strongly on the functional and the U."}, "notes": ["A carrier's mass is the harmonic mean over directions.", "The distance to the next band is the least at one k-point, among the states within 0.1 eV of the edge.", "A density-of-states mass is that of one band with both spins which would hold as many carriers.", "The moments are held in their order, which a real crystal may have lost at 300 K. Another order, even of nearly the same energy, can halve or double a heavy mass.", "These masses can depend strongly on the U, and with the same U two codes differed by a quarter in one of our tests. Real carriers in such a crystal may hop as small polarons, which are left out.", "Coordinates of k are in the reciprocal axes of the conventional cell.", "The remaining notes are on the crystal's structure and ground state.", "In our tests on oxides, the gap in r²SCAN with a U missed measured ones by 0.5 eV on average, and was about as often too wide as too narrow.", "r²SCAN+U can choose the wrong magnetic order, or give one to a crystal that really has none."], "caution": "Some of these results are doubtful; see the notes after them.", "values": {"electron_mass_mₑ": 0.9, "electron_masses_by_direction_mₑ": {"in the ab plane": 0.84, "along c": 1.1}, "electron_density_of_states_mass_mₑ": 2.8, "effective_density_of_conduction_states_at_300_K_per_cm3": 1.2e+20, "conduction_bottom_at": "near k = (0.03, 0.27, 0.52)", "distance_to_the_next_conduction_band_of_its_spin_eV": 0.0, "distance_to_the_conduction_bottom_of_the_other_spin_eV": 0.57, "hole_mass_mₑ": 2.7, "hole_masses_by_direction_mₑ": {"in the ab plane": 2.5, "along c": 3.3}, "hole_density_of_states_mass_mₑ": 5.7, "effective_density_of_valence_states_at_300_K_per_cm3": 3.5e+20, "valence_top_at": "near k = (0.15, 0.36, 0.97)", "distance_to_the_next_valence_band_of_its_spin_eV": 0.06, "distance_to_the_valence_top_of_the_other_spin_eV": 0.04}, "structure": {"cell": {"a": 5.54, "c": 13.202}, "sites": [["Sr", "6c", 0, 0, 0.2501], ["Mn", "3a", 0, 0, 0], ["Pd", "3b", 0, 0, 0.5], ["O", "18f", 0.0092, 0.4493, 0.7482]], "relaxed_in": "r²SCAN+U (U = 1.7 eV on Mn)", "starting_structure": "a calculated one from the Alexandria database"}, "ground_state": {"method": "r²SCAN+U", "program": "dft", "energy_above_hull_meV_per_atom": 64, "magnetic_order": "ferromagnetic"}, "notes_on_the_results": {"notes": ["HSE06 puts the conduction bottom at zone-boundary point k = (0, 0.5, 1), so the electrons' masses may differ from these.", "The gap of these bands, 0.17 eV, is well under HSE06's, 0.92, but HSE06 can overstate the gaps of such compounds, so either may be the nearer.", "The real crystal may be a metal, without these band edges."]}, "run_times": {"this_property": ["r²SCAN+U single point with band energies, 6 runs (10 atoms, 400 k-points, spin-polarised): from 9 s (bands at 2 k-points) to 28 s (bands at 278 k-points) on 16 vCPUs (AMD EPYC), summing to 1.8 min.", "BoltzTraP2, band interpolation and Boltzmann transport (10 atoms, 8 bands, 578 irreducible k-points): 11 s on 4 vCPUs (AMD EPYC).", "Together these used 30 vCPU-minutes."]}}